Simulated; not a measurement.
{"case": "Ti in place of Ni at the interface of NiSi(010) on Si(001)", "method": "The results below are calculated by density functional theory, and not measured. Each follows the name of its functional. The learned potential PET-MAD relaxed 166 starting structures. From its lowest and undistorted sites, r²SCAN in our DFT code (PAW, 500 eV, Gaussian smearing of 0.1 eV) relaxed 17 to 0.02 eV/Å on a shifted 3×3 k-mesh, and gave the listed sites' values on 6×6. The slab has a dipole correction. Its two ends are held, at the distance that PET-MAD's relaxation or else the clean cell gave, unless r²SCAN's stress across it was over 0.3 GPa and so reset that. HSE06, also in our DFT code, ran on the whole cell at r²SCAN's structures. Its value is its difference from r²SCAN on 4×4, added to r²SCAN's. Taking that on 3×3 instead moves the energies and shifts that are given by up to 0.02 eV. For 3 of HSE06's sites our DFT code warned that a state with a gap or unpaired electrons might lie lower, which wasn't pursued. Band edges are the bulk crystal's in the same functional, placed in the cell by the potential at its atoms. For the lower density, only each region's lowest site, and any undistorted rival of a distorted one, were relaxed again by r²SCAN in a wider cell, with spin where they had it and values on 3×3. The meshes leave a change of under about 0.03 eV between the densities unresolved. A site has spin only where a moment is given. Nothing has spin–orbit coupling.", "check_against_measurements": "This method failed its check against measurements: r²SCAN missed 14 segregation and partition energies at silicides and germanides by 0.46 eV (root mean square), against 0.28 eV for guessing zero, though nearly all of those rest on one study each and about half weren't at equilibrium. Its shifts at the lowest site missed 22 measured changes in the effective barrier, mostly at unknown densities of dopant, by 0.26 eV, against 0.29 eV for guessing no change, and had the right sign for only 11 of the 15 that were 0.1 eV or more. No measurement tested the segregation energy from the semiconductor's interior, which site is lowest, the barriers themselves, or any value in HSE06 or at the lower density.", "numerical_checks": "In 24 cases at contacts, r²SCAN single points in VASP came within 0.08 eV of our DFT code's for one segregation energy each and any shift, and a finer k-mesh moved those by up to 0.04 eV. A longer search found no lower site for that energy but for a form of Se in Si that only a dense sheet can take. A slab thinner by a fifth moved four dopants' energies at one contact by up to 0.07 eV from the semiconductor's interior and 0.13 eV from the metal's.", "limits": "This is one ordered interface at 0 K, with one dopant atom in each cell. It has no steps, dislocations, vacancies, clusters or second phases, which can dominate a real sample, and nothing tests whether so much of the dopant would dissolve.", "interface": "Calculated figures here are r²SCAN's, unless another method is named. NiSi (MnP type, space group Pnma, with a = 5.11, b = 3.35 and c = 5.57 Å before straining) is laid with its (010) face on Si(001), and its [0 0 1] direction along the semiconductor's [1 0 0]. The semiconductor has r²SCAN's own lattice, and the contact is strained to fit it, by −2.2% along that direction and +6.6% across it. This orientation was picked because it fits a small cell, and needn't be the one in which a real film grows. The Si ends in a plane of 4 Si. The next plane has 2 Si, and the one over it 4 Ni and 4 Si. At the interface, 2 Si lie off the contact's own sites, and are counted with it. The bonds from the semiconductor to the contact, up to 1.2 times the sum of the covalent radii, are 6 Si–Ni of 2.38 to 2.42 Å and 4 Si–Si of 2.37 to 2.39 Å. The slab has 29 Å of the semiconductor under 16 Å of the contact. The contact's far face is held on the strained crystal's sites, and is bare. Hydrogen closes every bond of the semiconductor's far face. The learned potential PET-MAD searched over where each crystal ends and how the two lie, with single atoms of Ni and Si added or removed, and r²SCAN relaxed 10 of its lowest structures. The lowest of those was taken. Short anneals with that potential then found no lower arrangement of the same atoms. The search may have missed a lower structure, and kept only abrupt ones, so any mixing or further reaction of the two crystals is left out. The structure wasn't compared with a measured one.", "definitions": "The segregation energy is that of the cell with Ti on the lowest site found at the interface, less that with it on the lowest found in one side's interior, both in place of Ni. It is negative where the dopant prefers the interface, which reaches from about 3.8 Å under the boundary to 4.1 Å over it. The boundary is the height at which Si, below, meets NiSi. The energies in sites count from that lowest site at the interface. Every cell is neutral and has one dopant, so in an interior too the dopants form a sheet. Its carriers can pass to the other side, 1 to 2 nm away, so that reference isn't a bulk crystal's at a set Fermi level. The shift is the doped cell's barrier for electrons less the clean cell's, from the electrostatic potential at the deep atoms of each side, so that it includes any band bending in the first 1 to 2 nm. The barrier for holes changes by as much the other way. A barrier lies between the Fermi level and a band edge of bulk Si, and is negative where the Fermi level is in that band. Ti was also tried in place of Si or as an interstitial, with DFT only where the potential put that near the lowest. Sites that replace different atoms are compared at the chemical potentials that the crystals Si and NiSi set.", "warnings": ["Some of these results are doubtful; see the notes after them."], "dopant_density_in_1e14_per_cm2": 1.69, "segregation_energy_eV": {"from the interior of NiSi": {"r2SCAN": -1.03, "HSE06": -1.09}}, "electron_barrier_shift_eV": {"r2SCAN": 0.02, "HSE06": 0.03}, "lowest_site_at_the_interface": {"relaxed_in": "r2SCAN", "place": "the second atomic layer of NiSi", "sort": "in place of Ni", "height_over_the_boundary_A": 1.3, "neighbours": "7 Si at 2.42 to 3.05 Å and 3 Ni at 2.69 to 3.17 Å", "replaces_atom": 87}, "barriers_eV": {"r2SCAN": {"clean": {"for electrons": 0.51, "for holes": 0.27}, "doped": {"for electrons": 0.53, "for holes": 0.25}}, "HSE06": {"clean": {"for electrons": 0.69, "for holes": 0.46}, "doped": {"for electrons": 0.72, "for holes": 0.43}}}, "at_a_lower_density_in_r2SCAN": {"dopant_density_in_1e14_per_cm2": 0.84, "segregation_energy_eV": {"from the interior of NiSi": -0.9}, "electron_barrier_shift_eV": -0.01, "neighbours_at_the_interface": "6 Si at 2.41 to 2.73 Å and 3 Ni at 2.73 to 3.04 Å"}, "over_all_sorts_of_site_in_r2SCAN": {"lowest_sort": {"at the interface": "in place of Si", "inside Si": "as an interstitial", "inside NiSi": "in place of Si"}, "segregation_energy_eV": {"from the interior of Si": -2.27, "from the interior of NiSi": -0.7}, "electron_barrier_shift_eV": 0.02}, "sites": [{"relaxed_in": "r2SCAN", "place": "the interior of Si", "sort": "as an interstitial", "height_over_the_boundary_A": -15.3, "neighbours": "10 Si at 2.46 to 2.77 Å", "moment_muB": {"r2SCAN": 2.4}, "counts_as_the_interface": false, "energy_eV": {"r2SCAN": 2.19}, "raises_the_upper_ends_levels_against_the_lowers_by_eV": {"r2SCAN": 0.49}}, {"relaxed_in": "r2SCAN", "place": "the second atomic layer of NiSi", "sort": "in place of Ni", "height_over_the_boundary_A": 1.0, "neighbours": "9 Si at 2.39 to 2.99 Å and 3 Ni at 2.66 to 3.14 Å", "replaces_atom": 90, "moved_off_that_site_A": 0.9, "counts_as_the_interface": true, "energy_eV": {"r2SCAN": 0.46}, "electron_barrier_shift_eV": {"r2SCAN": -0.15}}, {"relaxed_in": "r2SCAN", "place": "the second atomic layer of NiSi", "sort": "in place of Ni", "height_over_the_boundary_A": 1.3, "neighbours": "7 Si at 2.42 to 3.05 Å and 3 Ni at 2.69 to 3.17 Å", "replaces_atom": 87, "counts_as_the_interface": true, "energy_eV": {"r2SCAN": 0.0, "HSE06": 0.0}, "electron_barrier_shift_eV": {"r2SCAN": 0.02, "HSE06": 0.03}}, {"relaxed_in": "r2SCAN", "place": "the third atomic layer of NiSi", "sort": "in place of Si", "height_over_the_boundary_A": 3.2, "neighbours": "7 Ni at 2.51 to 3.00 Å and 5 Si at 2.56 to 2.96 Å", "replaces_atom": 93, "counts_as_the_interface": true, "energy_eV": {"r2SCAN": -0.08, "HSE06": 0.02}, "electron_barrier_shift_eV": {"r2SCAN": 0.02, "HSE06": 0.04}}, {"relaxed_in": "r2SCAN", "place": "the third atomic layer of NiSi", "sort": "in place of Ni", "height_over_the_boundary_A": 3.3, "neighbours": "7 Si at 2.41 to 2.92 Å and 7 Ni at 2.77 to 3.23 Å", "replaces_atom": 88, "moved_off_that_site_A": 0.4, "counts_as_the_interface": true, "energy_eV": {"r2SCAN": 0.89}, "electron_barrier_shift_eV": {"r2SCAN": 0.09}}, {"relaxed_in": "r2SCAN", "place": "the third atomic layer of NiSi", "sort": "in place of Ni", "height_over_the_boundary_A": 3.4, "neighbours": "7 Si at 2.44 to 2.96 Å and 5 Ni at 2.63 to 3.07 Å", "replaces_atom": 88, "counts_as_the_interface": true, "energy_eV": {"r2SCAN": 0.96}, "electron_barrier_shift_eV": {"r2SCAN": 0.08}}, {"relaxed_in": "r2SCAN", "place": "the interior of NiSi", "sort": "in place of Ni", "height_over_the_boundary_A": 8.1, "neighbours": "7 Si at 2.46 to 3.19 Å and 6 Ni at 2.57 to 3.22 Å", "replaces_atom": 131, "counts_as_the_interface": false, "energy_eV": {"r2SCAN": 1.03, "HSE06": 1.09}}, {"relaxed_in": "r2SCAN", "place": "the interior of NiSi", "sort": "in place of Si", "height_over_the_boundary_A": 8.1, "neighbours": "7 Ni at 2.46 to 3.01 Å and 5 Si at 2.82 to 3.00 Å", "replaces_atom": 138, "counts_as_the_interface": false, "energy_eV": {"r2SCAN": 0.62}}, {"relaxed_in": "r2SCAN", "place": "the interior of NiSi", "sort": "in place of Si", "height_over_the_boundary_A": 9.7, "neighbours": "7 Ni at 2.44 to 3.01 Å and 5 Si at 2.83 to 2.98 Å", "replaces_atom": 136, "counts_as_the_interface": false, "energy_eV": {"r2SCAN": 0.78}}], "change_in_an_electrons_potential_energy": {"about": "In r²SCAN, with the dopant on that lowest site: the median over the other atoms in slices of 4 Å, against the deep atoms of Si.", "height_over_the_boundary_A": [-29, -26, -22, -18, -14, -10, -6, -2, 2, 6, 10, 14, 16], "eV": [0.0, 0.0, 0.0, 0.0, 0.0, 0.0, -0.01, 0.0, 0.02, 0.0, -0.02, -0.02, -0.02]}, "structures": {"about": "Cartesian positions in Å, both relaxed in r²SCAN. The doped one has the lowest site at the interface, and began from PET-MAD's relaxed structure. Atoms count from 1.", "cell": [[7.6993, 0.0, 0.0], [0.0, 7.6993, 0.0], [0.0, 0.0, 59.3897]], "boundary_z": 36.74, "held_atoms": [1, 2, 9, 10, 17, 18, 25, 26, 33, 34, 35, 36, 37, 38, 39, 40, 147, 148, 149, 150, 151, 152, 153, 154, 171, 172, 173, 174, 175, 176, 177, 178], "clean": ["Si 3.556 3.858 7.799", "Si 3.904 5.784 9.083", "Si 5.825 1.932 10.444", "Si 5.786 3.856 11.804", "Si 0.011 0.006 13.166", "Si 0.012 1.930 14.528", "Si 1.937 5.778 15.891", "Si 1.935 0.003 17.253", "Si 3.557 0.009 7.796", "Si 3.905 1.933 9.083", "Si 5.825 5.782 10.444", "Si 5.786 0.007 11.805", "Si 0.011 3.855 13.166", "Si 0.012 5.779 14.528", "Si 1.937 1.929 15.890", "Si 1.935 3.853 17.253", "Si 7.407 3.858 7.796", "Si 0.055 5.782 9.083", "Si 1.975 1.932 10.444", "Si 1.937 3.856 11.805", "Si 3.861 0.006 13.166", "Si 3.862 1.930 14.528", "Si 5.786 5.778 15.890", "Si 5.784 0.003 17.253", "Si 7.406 0.008 7.799", "Si 0.055 1.934 9.083", "Si 1.975 5.782 10.444", "Si 1.936 0.007 11.805", "Si 3.861 3.855 13.166", "Si 3.862 5.780 14.528", "Si 5.786 1.929 15.891", "Si 5.784 3.853 17.253", "H 2.082 3.857 7.602", "H 4.118 3.859 6.424", "H 2.084 0.009 7.591", "H 4.127 0.008 6.425", "H 0.279 3.859 6.425", "H 5.935 3.858 7.588", "H 5.932 0.008 7.600", "H 0.270 0.008 6.425", "Si 3.859 3.852 18.615", "Si 3.857 5.776 19.977", "Si 5.782 1.925 21.340", "Si 5.781 3.850 22.701", "Si 0.006 -0.002 24.063", "Si 0.001 1.922 25.426", "Si 1.928 5.769 26.794", "Si 1.928 0.003 28.147", "Si 3.855 3.844 29.509", "Si 3.859 0.002 18.615", "Si 3.858 1.926 19.977", "Si 5.782 5.775 21.338", "Si 5.780 -0.001 22.702", "Si 0.005 3.848 24.064", "Si 0.007 5.772 25.425", "Si 1.929 1.922 26.781", "Si 1.926 3.838 28.152", "Si 3.848 -0.007 29.513", "Si 0.009 3.852 18.615", "Si 0.008 5.776 19.977", "Si 1.932 1.925 21.338", "Si 1.931 3.848 22.702", "Si 3.855 -0.002 24.064", "Si 3.857 1.923 25.425", "Si 5.779 5.772 26.781", "Si 5.776 7.688 28.152", "Si -0.002 3.842 29.513", "Si 0.010 0.002 18.615", "Si 0.008 1.926 19.977", "Si 1.932 5.774 21.340", "Si 1.931 0.001 22.701", "Si 3.856 3.848 24.063", "Si 3.851 5.772 25.426", "Si 5.778 1.919 26.794", "Si 5.778 3.852 28.147", "Si 0.005 -0.005 29.509", "Si 3.829 5.765 30.875", "Si 5.771 1.904 32.279", "Si 5.777 3.892 33.576", "Si 0.016 0.007 34.948", "Si 7.343 1.905 36.366", "Si 3.870 1.921 30.871", "Si 5.776 5.771 32.189", "Si 5.762 7.633 33.616", "Si 7.671 3.826 34.983", "Si 0.278 5.784 36.328", "Ni 5.711 1.511 38.063", "Ni 5.641 5.404 40.013", "Ni 7.067 2.993 39.952", "Ni 7.149 6.713 38.418", "Si 4.907 7.123 38.496", "Si 7.265 0.743 39.878", "Si 0.269 5.192 39.936", "Si 5.413 3.681 38.493", "Ni 5.702 1.501 41.604", "Ni 5.645 5.414 43.167", "Ni 7.077 2.988 43.218", "Ni 7.123 6.811 41.546", "Si 4.842 7.041 41.595", "Si 7.313 0.703 43.198", "Si 0.212 5.178 43.202", "Si 5.453 3.766 41.587", "Si 5.757 5.413 37.058", "Si 7.679 1.916 30.875", "Si 1.922 5.754 32.279", "Si 1.927 0.042 33.577", "Si 3.866 3.857 34.947", "Si 3.494 5.755 36.365", "Si 0.021 5.770 30.871", "Si 1.927 1.921 32.189", "Si 1.912 3.784 33.616", "Si 3.821 7.676 34.983", "Si 4.127 1.934 36.328", "Ni 1.861 5.361 38.063", "Ni 1.791 1.555 40.013", "Ni 3.217 6.843 39.952", "Ni 3.299 2.863 38.418", "Si 1.058 3.274 38.496", "Si 3.416 4.592 39.878", "Si 4.119 1.342 39.936", "Si 1.563 7.531 38.493", "Ni 1.852 5.351 41.604", "Ni 1.795 1.564 43.167", "Ni 3.227 6.838 43.218", "Ni 3.274 2.961 41.546", "Si 0.992 3.191 41.595", "Si 3.464 4.552 43.198", "Si 4.061 1.329 43.202", "Si 1.604 7.615 41.587", "Si 1.907 1.563 37.058", "Ni 1.836 5.368 44.813", "Ni 1.794 1.559 46.457", "Ni 3.224 6.838 46.417", "Ni 3.272 2.939 44.824", "Si 1.011 3.174 44.820", "Si 3.465 4.565 46.432", "Si 4.068 1.321 46.430", "Si 1.603 7.654 44.816", "Ni 1.843 5.353 48.039", "Ni 1.795 1.554 49.633", "Ni 3.222 6.834 49.646", "Ni 3.274 2.944 48.051", "Si 0.991 3.185 48.040", "Si 3.461 4.565 49.681", "Si 4.069 1.315 49.676", "Si 1.602 7.620 48.042", "Ni 1.846 5.352 51.273", "Ni 1.801 1.547 52.890", "Ni 3.231 6.826 52.890", "Ni 3.276 2.932 51.273", "Si 1.002 3.167 51.273", "Si 3.466 4.553 52.890", "Si 4.075 1.312 52.890", "Si 1.611 7.626 51.273", "Ni 5.685 1.518 44.813", "Ni 5.644 5.409 46.457", "Ni 7.074 2.988 46.417", "Ni 7.122 6.789 44.824", "Si 4.860 7.024 44.820", "Si 7.315 0.715 46.432", "Si 0.219 5.170 46.430", "Si 5.453 3.804 44.816", "Ni 5.693 1.503 48.039", "Ni 5.645 5.404 49.633", "Ni 7.072 2.984 49.646", "Ni 7.124 6.794 48.051", "Si 4.840 7.035 48.040", "Si 7.311 0.716 49.681", "Si 0.220 5.164 49.676", "Si 5.452 3.770 48.042", "Ni 5.695 1.502 51.273", "Ni 5.651 5.397 52.890", "Ni 7.080 2.977 52.890", "Ni 7.125 6.782 51.273", "Si 4.851 7.017 51.273", "Si 7.315 0.703 52.890", "Si 0.225 5.162 52.890", "Si 5.460 3.776 51.273"], "doped": ["Si 3.556 3.858 7.609", "Si 3.904 5.784 8.893", "Si 5.826 1.933 10.255", "Si 5.792 3.857 11.616", "Si 0.018 0.007 12.979", "Si 0.023 1.931 14.342", "Si 1.948 5.780 15.706", "Si 1.950 0.006 17.068", "Si 3.557 0.009 7.607", "Si 3.905 1.933 8.893", "Si 5.826 5.782 10.254", "Si 5.792 0.007 11.616", "Si 0.018 3.856 12.979", "Si 0.023 5.781 14.342", "Si 1.948 1.931 15.705", "Si 1.950 3.855 17.069", "Si 7.407 3.858 7.606", "Si 0.055 5.782 8.893", "Si 1.976 1.933 10.254", "Si 1.942 3.857 11.616", "Si 3.868 0.007 12.979", "Si 3.872 1.931 14.342", "Si 5.798 5.780 15.705", "Si 5.800 0.006 17.068", "Si 7.406 0.008 7.609", "Si 0.055 1.934 8.893", "Si 1.976 5.782 10.255", "Si 1.942 0.008 11.616", "Si 3.868 3.856 12.979", "Si 3.872 5.781 14.342", "Si 5.798 1.931 15.705", "Si 5.800 3.855 17.068", "H 2.082 3.857 7.412", "H 4.118 3.859 6.235", "H 2.084 0.009 7.401", "H 4.127 0.008 6.235", "H 0.279 3.859 6.236", "H 5.935 3.858 7.398", "H 5.932 0.008 7.410", "H 0.270 0.008 6.235", "Si 3.876 3.854 18.432", "Si 3.878 5.780 19.793", "Si 5.803 1.928 21.161", "Si 5.805 3.856 22.522", "Si 0.033 0.001 23.885", "Si 0.035 1.930 25.241", "Si 1.957 5.774 26.626", "Si 1.959 0.013 27.976", "Si 3.894 3.842 29.337", "Si 3.876 0.006 18.431", "Si 3.878 1.929 19.796", "Si 5.803 5.779 21.158", "Si 5.804 0.002 22.524", "Si 0.033 3.856 23.882", "Si 0.037 5.777 25.251", "Si 1.958 1.930 26.607", "Si 1.957 3.841 27.987", "Si 3.894 0.015 29.327", "Si 0.026 3.854 18.432", "Si 0.028 5.780 19.795", "Si 1.954 1.929 21.158", "Si 1.956 3.854 22.519", "Si 3.879 0.001 23.888", "Si 3.883 1.929 25.246", "Si 5.809 5.776 26.610", "Si 5.814 7.704 27.965", "Si 0.027 3.841 29.351", "Si 0.026 0.005 18.432", "Si 0.027 1.929 19.796", "Si 1.954 5.779 21.156", "Si 1.956 0.003 22.521", "Si 3.880 3.855 23.885", "Si 3.879 5.776 25.254", "Si 5.812 1.929 26.604", "Si 5.813 3.850 27.971", "Si 0.032 0.008 29.338", "Si 3.894 5.784 30.668", "Si 5.800 1.909 32.140", "Si 5.804 3.908 33.431", "Si 0.062 -0.058 34.776", "Si 7.670 1.989 35.989", "Si 3.903 1.924 30.717", "Si 5.810 5.783 32.030", "Si 5.778 7.631 33.485", "Si 7.773 3.946 34.736", "Si 0.238 5.784 36.268", "Ti 6.044 1.581 37.924", "Ni 5.571 5.510 40.022", "Ni 7.099 2.953 39.983", "Ni 7.142 6.702 38.400", "Si 4.842 7.168 38.471", "Si 7.347 0.651 39.982", "Si 0.236 5.152 39.952", "Si 5.311 3.769 38.644", "Ni 5.656 1.525 41.542", "Ni 5.637 5.411 43.181", "Ni 7.065 2.986 43.176", "Ni 7.127 6.767 41.598", "Si 4.820 7.063 41.597", "Si 7.294 0.714 43.182", "Si 0.215 5.162 43.210", "Si 5.446 3.804 41.558", "Si 5.730 5.403 37.070", "Si 7.709 1.916 30.727", "Si 1.987 5.782 32.041", "Si 1.976 0.004 33.410", "Si 3.876 3.875 34.795", "Si 3.495 5.710 36.292", "Si 0.049 5.781 30.694", "Si 1.959 1.918 32.045", "Si 1.988 3.850 33.384", "Si 3.834 7.637 34.873", "Si 4.185 1.956 36.156", "Ni 1.792 5.312 38.001", "Ni 1.808 1.520 39.974", "Ni 3.168 6.849 39.943", "Ni 3.205 2.935 38.355", "Si 0.900 3.200 38.336", "Si 3.319 4.612 39.885", "Si 4.085 1.388 39.864", "Si 1.563 7.510 38.387", "Ni 1.852 5.354 41.614", "Ni 1.782 1.561 43.186", "Ni 3.215 6.845 43.226", "Ni 3.267 2.970 41.565", "Si 1.007 3.187 41.570", "Si 3.457 4.562 43.209", "Si 4.057 1.333 43.180", "Si 1.596 7.622 41.587", "Si 2.041 1.519 36.955", "Ni 1.830 5.368 44.825", "Ni 1.787 1.564 46.449", "Ni 3.220 6.837 46.432", "Ni 3.264 2.935 44.818", "Si 0.991 3.176 44.810", "Si 3.460 4.560 46.426", "Si 4.064 1.321 46.426", "Si 1.593 7.650 44.825", "Ni 1.834 5.353 48.041", "Ni 1.793 1.554 49.636", "Ni 3.222 6.834 49.637", "Ni 3.271 2.943 48.047", "Si 0.990 3.181 48.042", "Si 3.459 4.562 49.678", "Si 4.066 1.317 49.678", "Si 1.594 7.628 48.039", "Ni 1.846 5.352 51.273", "Ni 1.801 1.547 52.890", "Ni 3.231 6.826 52.890", "Ni 3.276 2.932 51.273", "Si 1.002 3.167 51.273", "Si 3.466 4.553 52.890", "Si 4.075 1.312 52.890", "Si 1.611 7.626 51.273", "Ni 5.681 1.515 44.803", "Ni 5.641 5.402 46.441", "Ni 7.067 2.988 46.426", "Ni 7.109 6.798 44.811", "Si 4.844 7.030 44.823", "Si 7.305 0.715 46.428", "Si 0.209 5.172 46.429", "Si 5.451 3.790 44.807", "Ni 5.688 1.505 48.043", "Ni 5.642 5.405 49.637", "Ni 7.070 2.984 49.647", "Ni 7.121 6.791 48.049", "Si 4.846 7.032 48.037", "Si 7.308 0.714 49.680", "Si 0.215 5.165 49.678", "Si 5.447 3.776 48.042", "Ni 5.695 1.502 51.273", "Ni 5.651 5.397 52.890", "Ni 7.080 2.977 52.890", "Ni 7.125 6.782 51.273", "Si 4.851 7.017 51.273", "Si 7.315 0.703 52.890", "Si 0.225 5.162 52.890", "Si 5.460 3.776 51.273"]}, "notes_on_the_results": {"warnings": ["Inside NiSi, r²SCAN puts Ti 0.41 eV lower in place of Si, so the main value from there isn't counted from its lowest site."]}, "run_times": ["r²SCAN relaxation in our DFT code, 27 runs (178 to 356 atoms): 157 to 795 s each on 16 vCPUs (AMD EPYC, Intel Xeon).", "search of the dopant's sites with the learned potential PET-MAD (178 atoms): 481 s on 16 vCPUs (Intel Xeon).", "r²SCAN single point in our DFT code, 20 runs (2 to 179 atoms): 3 to 701 s each on 16 vCPUs (AMD EPYC).", "run in our DFT code that needed a larger machine (179 atoms): 648 s on 32 vCPUs (AMD EPYC).", "r²SCAN single point in our DFT code (179 atoms): 664 s on 60 vCPUs (Intel Xeon).", "HSE06 single point in our DFT code, 4 runs (178 atoms): 492 to 1,063 s each on 60 vCPUs (Intel Xeon).", "HSE06 single point in our DFT code, 4 runs (178 atoms): 417 to 615 s each on 32 vCPUs (AMD EPYC).", "HSE06 single point in our DFT code (2 atoms): 7 s on 16 vCPUs (AMD EPYC).", "HSE06 single point in our DFT code (8 atoms): 61 s on 16 vCPUs (AMD EPYC).", "r²SCAN relaxation in our DFT code, 2 runs (356 atoms): 365 to 378 s each on 32 vCPUs (AMD EPYC).", "r²SCAN single point in our DFT code, 3 runs (356 atoms): 265 to 510 s each on 32 vCPUs (AMD EPYC).", "r²SCAN band edges of a bulk crystal in our DFT code, 2 runs (2 atoms): 5 s each on 16 vCPUs (AMD EPYC).", "HSE06 band edges of a bulk crystal in our DFT code (2 atoms): 7 s on 16 vCPUs (AMD EPYC)."]}